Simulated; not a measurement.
{"formula": "Y2NiAlO6", "space_group": "P2_1/c", "property": "band gap", "method": {"name": "HSE06, without phonons or spin–orbit coupling", "program": "dft", "known_error": "In our tests on 44 magnetic insulators of 3d metals, HSE06 missed the measured gap, mostly an edge of absorption, by 0.7 eV on average, and was usually too wide."}, "notes": ["The least direct gap is taken within one spin.", "HSE06's band edges were sought on its k-mesh, at points where the ground state's bands lie at or near their edges, and where its own levels pointed to a narrower gap. So a place that symmetry doesn't fix is usually taken from those bands, and is only rough.", "Coordinates of k are in the reciprocal axes of the conventional cell.", "The remaining notes are on the crystal's structure and ground state.", "r²SCAN+U can choose the wrong magnetic order, or give one to a crystal that really has none."], "caution": "The crystal's structure or ground state is in some doubt; see the notes after the results.", "values": {"band_gap_eV": 2.32, "gap_type": "indirect, but nearly direct", "valence_top_at": "zone-boundary point k = (0.5, 0, −1)", "conduction_bottom_at": "Γ", "least_direct_gap_eV": 2.34, "least_direct_gap_at": "near k = (0.33, 0, −0.73)", "sizes_of_the_largest_moments_within_atomic_spheres_μB": {"Ni": 0.91}}, "structure": {"cell": {"a": 5.183, "b": 5.545, "c": 8.946, "beta": 125.41}, "sites": [["Y", "4e", 0.2316, 0.0727, 0.7492], ["Ni", "2a", 0, 0, 0], ["Al", "2d", 0.5, 0, 0.5], ["O", "4e", 0.1615, 0.1825, 0.452], ["O", "4e", 0.2569, 0.6974, 0.4528], ["O", "4e", 0.3445, 0.0248, 0.2491]], "relaxed_in": "r²SCAN+U (U = 2.4 eV on Ni)", "starting_structure": "a calculated one from the Alexandria database"}, "ground_state": {"method": "r²SCAN+U", "program": "dft", "energy_above_hull_meV_per_atom": 32, "band_gap_eV": 0.84, "magnetic_order": "ferromagnetic", "kind_of_order_is_decided_in_this_method": false}, "notes_on_the_results": {"notes": ["Both edges belong to the majority spin.", "The remaining notes are on the crystal's structure and ground state.", "The magnetic order is undecided, since the lowest states are too close to rank with confidence.", "The gap depends on the order: in r²SCAN+U and on the same k-points, another state, with opposed spins and no net moment, has a gap that is 0.19 eV wider."]}, "run_times": {"this_property": ["HSE06 single point with band energies (20 atoms, 36 k-points, bands at 9 k-points, spin-polarised): 45 s on 16 vCPUs (AMD EPYC)."]}}